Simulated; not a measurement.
{"title": "H₂O breaking the Si–O back bond of (*O)₃SiF, with a second H₂O as the proton's relay, on α-cristobalite SiO₂(101) with 4.9 single silanols per nm²", "sort": "cleavage of a back bond", "process": "chemical etching, by neutral molecules or atoms in a vacuum, with no ions, light or solvent", "equation": "(*O)₃SiF + H₂O(g) + H₂O(g) → (*O)₂SiF(OH) + *OH + H₂O(g)", "notation": "A star marks an atom that is bound to the rest of the solid, a dot a dangling bond, and (g) one molecule or atom in the gas.", "surface": "α-cristobalite SiO₂(101) with 4.9 single silanols per nm². On the reacting Si atom, F took the place of OH.", "molecules": ["H₂O, water"], "series": [{"series": "A molecule breaks one of a surface atom's bonds (the proton's relay: H₂O; the surface: α-cristobalite SiO₂(101) with 4.9 single silanols per nm²; the site: 1; the bond: to *O (a back bond); the atom's end groups: F; the atom's bonds to the solid: 3)", "what_changes": "the etchant", "here": "H₂O"}, {"series": "A molecule breaks one of a surface atom's bonds (the etchant: H₂O; the surface: α-cristobalite SiO₂(101) with 4.9 single silanols per nm²; the site: 1; the bond: to *O (a back bond); the atom's end groups: F; the atom's bonds to the solid: 3)", "what_changes": "the proton's relay", "here": "H₂O"}, {"series": "A molecule breaks one of a surface atom's bonds (the etchant: H₂O; the proton's relay: H₂O; the surface: α-cristobalite SiO₂(101) with 4.9 single silanols per nm²; the site: 1; the bond: to *O (a back bond); the atom's bonds to the solid: 3)", "what_changes": "the atom's end groups", "here": "F"}, {"series": "A molecule breaks one of a surface atom's bonds (the etchant: H₂O; the proton's relay: H₂O; the atom's end groups: F; the atom's bonds to the solid: 3; the kind of bond: one to the solid)", "what_changes": "the surface and its site", "here": "α-cristobalite SiO₂(101) with 4.9 single silanols per nm²; site 1; (*O)₃SiF; bond to *O (a back bond)"}, {"series": "A molecule breaks one of a surface atom's bonds (the etchant: H₂O; the proton's relay: H₂O; the surface: α-cristobalite SiO₂(101) with 4.9 single silanols per nm²; the site: 1; the atom's end groups at first: F; the kind of bond: one to the solid; the earlier steps' gas: HF)", "what_changes": "the number of earlier steps on that atom", "here": "0, (*O)₃SiF, bond to *O (a back bond)"}], "method": {"slab": "The slab was cut from the bulk crystal, with two sheets of tetrahedra. Its lowest layers are held at the bulk's places, and their cut bonds are capped with H. Its top was annealed with the learned potential PET-MAD-S 1.6, and r²SCAN+rVV10 then chose among several forms. For this record DFT relaxed all but the 40 held atoms of the slab's 111 (Si₃₂H₁₅O₆₃F), in a periodic cell of 12.86 by 12.86 Å at 99° (1.63 nm²) that is 25 Å high. The cell's sides and the held atoms' places were set beforehand, with our DFT code, another plane-wave PAW code.", "dft": "Plane-wave PAW DFT in VASP 6.6.1, with a cutoff of 500 eV, the Γ point alone, Gaussian smearing of 0.01 eV and a dipole correction. Each gas is one molecule in a box, at the same cutoff. The PAW datasets are VASP's F_GW_new, H_GW, O_GW_new and Si, whose projectors are applied in real space on slabs. Structures were converged on r²SCAN+rVV10's own forces, to 0.03 eV/Å unless a doubt says otherwise, by our optimiser, in which a learned potential only chooses the next point. Each energy is then a single point from a fresh start, with its total moment held at a whole number. Where a closed shell on a slab had orbitals that polarise easily, or a narrow gap, a start with opposed moments was tried too, and a triplet if that won, if the gap was narrow or, in r²SCAN+rVV10, if one atom had filled and empty levels close together. A molecule with a small gap was tried at other total moments. Other methods began from r²SCAN+rVV10's moments, and on a slab kept an open shell's total. The lowest state is given, and that search can miss a lower one. The values in HSE06-D3(BJ), rev-vdW-DF2 and RPBE are such single points on r²SCAN+rVV10's structures, and not those methods' own minima or saddles. RPBE has no dispersion term, so can put a state that dispersion binds, as it does a large adsorbed molecule, far too high. Short launches in RPBE start each run, seed its spins, and print the charges of r²SCAN+rVV10's orbitals, which they then hold still. Their energies and forces, of which VASP can warn, aren't used. HSE06's exact exchange is on VASP's coarser grid (PRECFOCK = Fast), which by an estimate puts about 1% of such cases off by 0.02 to 0.05 eV, or over 10% of a small value.", "search": "Paths were searched with the potential PET-MAD (PET-MAD-S 1.6, learned from r²SCAN without spin), with D3(BJ) added. From 3 choices of reacting atoms it relaxed 179 poses with the bonds half made, tried to climb from 29 of them to saddles, and drove the bonds from 16 other starts, and found 21 paths, repeats included. 6 of the lowest paths were then tried in DFT. The record gives one that runs downhill from the gas if there is one, and otherwise the lowest, preferring those without side reactions. Each saddle has a negative curvature in DFT, and was followed down on both sides. A lower path, or another reaction altogether, may exist. Any barrier between the gas and the path's start wasn't searched for in DFT. Beside those counts, a second search from 40 new starts, with another learned potential, offered DFT two further paths. The lowest product was also sought by a second search, from new starts. Adsorbed forms were then sought again, by 236 relaxations on PET-MAD, this time also keeping those in which a proton passes to a base. DFT relaxed none of the new forms.", "clusters": "A value “on a cluster” is the slab's in HSE06-D3(BJ), plus the named method's less HSE06-D3(BJ)'s on H9FO5Si2, which is cut from each structure around the reacting atoms, with H on its 5 cut bonds. A gas is its own cluster. Those runs are PySCF's, all-electron and scalar-relativistic (X2C), with density fitting and no counterpoise correction. The functionals are in x2c-TZVPPall with added diffuse functions, and the VV10 and rVV10 terms are evaluated on densities that were converged without them. CCSD(T) is on restricted Hartree–Fock orbitals in x2c-TZVPPall, with a frozen core, and without the empty natural orbitals that MP2 and HSE06 hardly fill. MP2 adds those orbitals and the step to x2c-QZVPPall with diffuse functions, without extrapolating. Whatever the cluster leaves out, such as most of a molecule's binding by dispersion, stays the hybrid's. As a test of the cut, the change from r²SCAN+rVV10 to HSE06-D3(BJ) in the barrier differs by 0.01 eV between cluster and slab, or 1% of that value. In six steps of deposition, ωB97M-V's values on a cluster lay a mean 0.07 eV (6%) from its values on the whole slab in our DFT code, mostly binding more, and 0.19 eV (25%) for one adsorption.", "zero_point_terms": "They are harmonic, from the vibrations of 12 atoms at and around the reacting bonds, with all the others held. DFT's are from central differences of 0.03 Å, which soften the turning of an X–H, so that a free H₂'s or HF's reads up to about 200i cm⁻¹. "}, "known_errors": ["Where 17 saddles from the same search were set against experiments, mostly for small molecules on silicon and metals, r²SCAN+rVV10's energy from the gas was off by 0.38 eV on average (70% of their mean size), and too low in 16. Against seven measured activation energies of eliminations from silanes, halodisilanes and germanes in the gas, r²SCAN+rVV10 with zero-point terms was off by 0.18 eV on average (8%), and missed our mark on the changes between like reactions (0.28 eV off, or about 100% of their mean size). On those molecules ωB97M-V (7%) and CCSD(T) (5%) met our marks. The highest step of one atom's removal didn't predict the measured activation energies of eight whole etches of Si and SiO₂, and missed our mark. Three of those, all by halogens or their atoms, had a stage for which no path to a stable product was found, and the other five were off by 0.8 eV on average (about 80%). These checks, and any counts of repeated searches, are from calculations in our DFT code, another code. The quickest 26 of 28 steps that were searched afresh in both codes had the same sort of outcome, though in one a search found only a part of the path. Their r²SCAN+rVV10 barriers and other energies differed by a mean 0.018 eV (under 2%), and by at most 0.05 eV but for two reaction energies (0.13 and 0.28 eV), whose searches probably found different products. The other 2 weren't compared.", "In a random 44 steps with a whole barrier, a harder search from another seed moved that by a mean 0.04 eV (3%), and lowered no highest saddle by over 0.05 eV, but in two it found only a barrier 0.3 or 0.5 eV (5 or 48%) higher. Of eight with a partial or stray path, it lowered one by 1.05 eV (75% of those barriers' mean). Of 11 with no barrier, it gave a saddle in one. ", "Energies are electronic ones, extrapolated to no smearing, with no zero-point, thermal or entropy terms and no spin–orbit coupling. They hold for this slab and coverage, and the slab's size wasn't varied for this case.", "A lower adsorbed form may still lie nearby. "], "reacting_bonds": {"mechanism_searched": "The reacting Si atom gains OH, and the O atom from which it parts gains H. The proton goes by way of a second H₂O, which takes it and gives up one of its own.", "site_and_mechanism": "by a relay", "bonds_to_form": ["Si81–O112", "O115–H113", "O85–H116"], "bonds_to_break": ["O112–H113", "O115–H116", "Si81–O85"]}, "outcome": "One saddle was found on the path. The step's largest rise is from the adsorbed complex to the products apart.", "values": [{"quantity": "barrier", "definition": "The energy of the saddle less that of the adsorbed complex. The path itself starts 0.11 eV above the latter, and no barrier between those two was calculated.", "eV": {"r²SCAN+rVV10": 1.35, "CCSD(T) on a cluster": 1.6, "HSE06-D3(BJ)": 1.46, "rev-vdW-DF2": 1.34, "RPBE": 1.72, "ωB97M-V on a cluster": 1.48}, "agreement": "The slab's 3 methods with dispersion span 0.12 eV, or 9% of r²SCAN+rVV10's value.", "zero_point_term_to_add_eV": {"r²SCAN+rVV10": -0.04}}, {"quantity": "saddle's energy from the gas", "definition": "The energy of the saddle less that of the reactants apart. It's negative where the saddle lies below the gas's level.", "eV": {"r²SCAN+rVV10": 0.1, "CCSD(T) on a cluster": 0.51, "HSE06-D3(BJ)": 0.34, "rev-vdW-DF2": 0.2, "RPBE": 1.28, "ωB97M-V on a cluster": 0.35}, "agreement": "The slab's 3 methods with dispersion agree on the sign, and span 0.24 eV. RPBE, without dispersion, has the same sign as r²SCAN+rVV10.", "zero_point_term_to_add_eV": {"r²SCAN+rVV10": 0.15}}, {"quantity": "reverse barrier", "definition": "The energy of the saddle less that of the path's end.", "eV": {"r²SCAN+rVV10": 0.33, "CCSD(T) on a cluster": 0.48, "HSE06-D3(BJ)": 0.38, "rev-vdW-DF2": 0.23, "RPBE": 0.33, "ωB97M-V on a cluster": 0.42}, "agreement": "The slab's 3 methods with dispersion span 0.15 eV, or 45% of r²SCAN+rVV10's value.", "zero_point_term_to_add_eV": {"r²SCAN+rVV10": -0.04}}, {"quantity": "largest rise", "definition": "Each method's own largest rise from one state to a later one, between the reactants and the products, among the states that it calculated. In r²SCAN+rVV10 it's from the adsorbed complex to the products apart. In r²SCAN+rVV10 its surface after the step lies 0.44 eV above the lowest product found, so a better way to the gas may need up to that much less.", "eV": {"r²SCAN+rVV10": 1.49, "CCSD(T) on a cluster": 1.6, "HSE06-D3(BJ)": 1.49, "rev-vdW-DF2": 1.51, "RPBE": 1.72, "ωB97M-V on a cluster": 1.5}, "agreement": "The slab's 3 methods with dispersion span 0.02 eV, or 1% of r²SCAN+rVV10's value.", "zero_point_term_to_add_eV": {"r²SCAN+rVV10": -0.09}}, {"quantity": "adsorption energy", "definition": "The energy of the adsorbed complex less that of the reactants apart. It's negative where the gas binds, before it reacts. Only places near the reacting sites were searched.", "eV": {"r²SCAN+rVV10": -1.25, "CCSD(T) on a cluster": -1.09, "HSE06-D3(BJ)": -1.13, "rev-vdW-DF2": -1.13, "RPBE": -0.43, "ωB97M-V on a cluster": -1.13}, "agreement": "The slab's 3 methods with dispersion agree on the sign, and span 0.12 eV, or 10% of r²SCAN+rVV10's value. RPBE, without dispersion, has the same sign as r²SCAN+rVV10.", "zero_point_term_to_add_eV": {"r²SCAN+rVV10": 0.19}}, {"quantity": "reaction energy", "definition": "The energy of the products apart less that of the reactants apart. It's negative where the step releases energy. The surface after was relaxed from this path's end, and may not be in its lowest form.", "eV": {"r²SCAN+rVV10": 0.24, "CCSD(T) on a cluster": 0.42, "HSE06-D3(BJ)": 0.36, "rev-vdW-DF2": 0.38, "RPBE": 1.07, "ωB97M-V on a cluster": 0.37}, "agreement": "The slab's 3 methods with dispersion agree on the sign, and span 0.14 eV, or 58% of r²SCAN+rVV10's value. RPBE, without dispersion, has the same sign as r²SCAN+rVV10.", "zero_point_term_to_add_eV": {"r²SCAN+rVV10": 0.11}}, {"quantity": "reaction energy to the lowest product found", "definition": "The same equation's energy, to the lowest product of a separate search over sites and conformers, which a learned potential proposed and DFT relaxed. No path to that product was calculated. This case's series take this value. Its route or site: by a relay. In it O57 is bonded to H116 and Si53; Si81 is bonded to F111, O85, O78 and O112; O112 is bonded to H114 and Si81; H116 is bonded to O57.", "eV": {"r²SCAN+rVV10": -0.2, "HSE06-D3(BJ)": -0.07, "rev-vdW-DF2": -0.14, "RPBE": 0.29}, "agreement": "The slab's 3 methods with dispersion agree on the sign, and span 0.13 eV, or 65% of r²SCAN+rVV10's value. RPBE, without dispersion, has the opposite sign to r²SCAN+rVV10."}, {"quantity": "reaction energy before anything leaves", "definition": "The energy of the path's end less that of the reactants apart.", "eV": {"r²SCAN+rVV10": -0.23, "CCSD(T) on a cluster": 0.03, "HSE06-D3(BJ)": -0.05, "rev-vdW-DF2": -0.03, "RPBE": 0.95, "ωB97M-V on a cluster": -0.07}, "agreement": "The slab's 3 methods with dispersion agree on the sign, and span 0.20 eV, or 87% of r²SCAN+rVV10's value. RPBE, without dispersion, has the opposite sign to r²SCAN+rVV10. CCSD(T) on a cluster has the opposite sign to r²SCAN+rVV10.", "zero_point_term_to_add_eV": {"r²SCAN+rVV10": 0.19}}, {"quantity": "desorption energy of what leaves", "definition": "The energy of the products apart less that of the path's end. It includes the surface's relaxation afterwards, and no barrier to it was searched for. In r²SCAN+rVV10 its surface after the step lies 0.44 eV above the lowest product found, so a better way to the gas may need up to that much less.", "eV": {"r²SCAN+rVV10": 0.47, "CCSD(T) on a cluster": 0.38, "HSE06-D3(BJ)": 0.41, "rev-vdW-DF2": 0.41, "RPBE": 0.12, "ωB97M-V on a cluster": 0.44}, "agreement": "The slab's 3 methods with dispersion agree on the sign, and span 0.06 eV, or 13% of r²SCAN+rVV10's value. RPBE, without dispersion, has the same sign as r²SCAN+rVV10.", "zero_point_term_to_add_eV": {"r²SCAN+rVV10": -0.09}}], "rate_constants": {"about": "log₁₀ of rates in s⁻¹ over one saddle at one site, by harmonic transition-state theory. Each takes its method's energies, and r²SCAN+rVV10's quantum vibrations of the atoms that the zero-point terms cover, with those under 50 cm⁻¹ raised to that. The spread is that of the methods with dispersion. It isn't the whole error, since tunnelling, other paths, anharmonic motion and the other atoms' entropy are left out. None is given where a barrier is too low for the theory, or from a molecule that the method binds by under 3kT. They haven't been checked against measurements, and aren't rates of growth or etching.", "tables": [{"of": "From the adsorbed complex over the saddle. The molecule can desorb instead, so this doesn't rank gases by how readily they react. The products lie above this saddle, so the whole step can be far slower.", "rates": [{"celsius": 25, "log10_per_second": {"r²SCAN+rVV10": -10.7, "CCSD(T) on a cluster": -14.9, "HSE06-D3(BJ)": -12.6, "rev-vdW-DF2": -10.4, "RPBE": -16.8, "ωB97M-V on a cluster": -12.7}, "spread_in_decades": 4.5}, {"celsius": 250, "log10_per_second": {"r²SCAN+rVV10": -1.5, "CCSD(T) on a cluster": -3.9, "HSE06-D3(BJ)": -2.6, "rev-vdW-DF2": -1.4, "RPBE": -5.0, "ωB97M-V on a cluster": -2.7}, "spread_in_decades": 2.5}, {"celsius": 600, "log10_per_second": {"r²SCAN+rVV10": 3.3, "CCSD(T) on a cluster": 1.9, "HSE06-D3(BJ)": 2.6, "rev-vdW-DF2": 3.4, "RPBE": 1.2, "ωB97M-V on a cluster": 2.6}, "spread_in_decades": 1.5}]}, {"of": "Backwards from the path's end over the saddle. The molecule can desorb instead, so this doesn't rank gases by how readily they react.", "rates": [{"celsius": 25, "log10_per_second": {"r²SCAN+rVV10": 6.9, "CCSD(T) on a cluster": 4.3, "HSE06-D3(BJ)": 5.9, "rev-vdW-DF2": 8.4, "RPBE": null, "ωB97M-V on a cluster": 5.3}, "spread_in_decades": 4.1}, {"celsius": 250, "log10_per_second": {"r²SCAN+rVV10": 8.7, "CCSD(T) on a cluster": 7.2, "HSE06-D3(BJ)": 8.2, "rev-vdW-DF2": 9.6, "RPBE": null, "ωB97M-V on a cluster": 7.8}, "spread_in_decades": 2.4}, {"celsius": 600, "log10_per_second": {"r²SCAN+rVV10": 9.7, "CCSD(T) on a cluster": 8.8, "HSE06-D3(BJ)": 9.3, "rev-vdW-DF2": 10.2, "RPBE": null, "ωB97M-V on a cluster": 9.1}, "spread_in_decades": 1.4}]}]}, "states": {"about": "All of these are r²SCAN+rVV10's, unless a key names another method. An atom's number is its place in the cell, and a bonded neighbour is any atom within about 1.3 times the sum of the covalent radii, which at a saddle can be a mere contact. Energies count from the surface before the step, with any arriving gas far away. An imaginary wavenumber is from DFT's curvature along a direction that the optimiser's model gave, so its size is roughly a lower limit. Stiff vibrations are the harmonic ones above 1300 cm⁻¹, of the atoms around the reacting bonds alone. A slab's gap and edges are those of the whole thin slab at its k-points, surface states and underside included, so they aren't the material's own. Where a molecule has no bound empty level, its LUMO is a state of its box. The dipole is the whole cell's, and is positive where its positive end is on top. Bader's charges are from VASP's smooth valence density, in basins that critic2 found, and in tests lay up to 0.23 e from those of our DFT code (about 6% of Si's, and 10% of H's). ", "in_order": [{"state": "the surface before the step", "is": "a minimum", "lengths_Å": {"Si81–O85": 1.61}, "bonded_neighbours_Å": {"Si81": "F111 1.58, O85 1.61, O57 1.61, O78 1.61", "O85": "Si81 1.61, Si61 1.62"}, "bader_charges_e": {"Si81": 3.26, "O85": -1.62}, "gap_eV": {"r²SCAN+rVV10": 6.68, "HSE06-D3(BJ)": 7.75}, "band_edges_from_the_vacuum_eV": {"r²SCAN+rVV10": {"highest_filled": -8.21, "lowest_empty": -1.53}, "HSE06-D3(BJ)": {"highest_filled": -9.15, "lowest_empty": -1.4}}, "dipole_e_Å": -0.08, "angles_deg": {"Si81–O85–Si61": 141}}, {"state": "the first arriving gas", "is": "a molecule of H₂O", "lengths_Å": {"O112–H113": 0.96}, "stiff_vibrations_per_cm": [1629, 3778, 3882], "bonded_neighbours_Å": {"O112": "H113 0.96, H114 0.96", "H113": "O112 0.96"}, "bader_charges_e": {"O112": -1.25, "H113": 0.62}, "homo_lumo_gap_eV": {"r²SCAN+rVV10": 7.19, "HSE06-D3(BJ)": 7.95}}, {"state": "the second arriving gas", "is": "a molecule of H₂O", "lengths_Å": {"O115–H116": 0.96}, "stiff_vibrations_per_cm": [1629, 3778, 3882], "bonded_neighbours_Å": {"O115": "H116 0.96, H117 0.96", "H116": "O115 0.96"}, "bader_charges_e": {"O115": -1.25, "H116": 0.62}, "homo_lumo_gap_eV": {"r²SCAN+rVV10": 7.19, "HSE06-D3(BJ)": 7.95}}, {"state": "the adsorbed complex", "is": "a minimum off the path, the lowest that was found with the gas whole, which may lie at another site", "energy_eV": -1.25, "lengths_Å": {"O115–H113": 3.32, "O112–H113": 0.97, "O115–H116": 0.99, "O115–H108": 1.69, "O115–H102": 1.84}, "stiff_vibrations_per_cm": [1625, 1663, 3266, 3701, 3781, 3827], "bonded_neighbours_Å": {"H102": "O98 0.97", "H108": "O105 0.99", "O112": "H113 0.97, H114 0.97", "H113": "O112 0.97", "O115": "H117 0.96, H116 0.99", "H116": "O115 0.99"}, "bader_charges_e": {"H102": 0.7, "H108": 0.69, "O112": -1.27, "H113": 0.66, "O115": -1.33, "H116": 0.7, "sum over the atoms from the gas": 0.05}, "gap_eV": {"r²SCAN+rVV10": 6.51, "HSE06-D3(BJ)": 7.62}, "dipole_e_Å": -0.02}, {"state": "the path's start", "is": "a minimum", "energy_eV": -1.14, "lengths_Å": {"Si81–O112": 4.95, "O115–H113": 1.75, "O85–H116": 5.12, "O112–H113": 0.99, "O115–H116": 0.97, "Si81–O85": 1.61}}, {"state": "the saddle", "is": "a saddle", "energy_eV": 0.1, "lengths_Å": {"Si81–O112": 1.71, "O115–H113": 0.98, "O85–H116": 1.21, "O112–H113": 2.23, "O115–H116": 1.23, "Si81–O85": 1.79}, "angles_deg": {"H113–O112–Si81": 89, "O85–Si81–O112": 120, "O112–H113–O115": 137, "H116–O115–H113": 104, "O115–H116–O85": 166, "Si81–O85–H116": 100}, "imaginary_wavenumber_per_cm": 209, "stiff_vibrations_per_cm": [1301, 1635, 1736, 3452, 3583, 3769], "bonded_neighbours_Å": {"Si81": "O57 1.65, O78 1.71, O112 1.71, O85 1.79, F111 1.66", "O85": "H116 1.21, Si61 1.65, Si81 1.79", "O112": "H114 0.96, Si81 1.71", "H113": "O115 0.98", "O115": "H113 0.98, H117 0.98, H116 1.23", "H116": "O85 1.21, O115 1.23"}, "bader_charges_e": {"Si81": 3.26, "O85": -1.55, "O112": -1.44, "H113": 0.69, "O115": -1.27, "H116": 0.66}, "gap_eV": {"r²SCAN+rVV10": 6.35, "HSE06-D3(BJ)": 7.37}, "dipole_e_Å": 0.19}, {"state": "the path's end", "is": "a minimum", "energy_eV": -0.23, "lengths_Å": {"Si81–O112": 1.63, "O115–H113": 0.96, "O85–H116": 0.99, "O112–H113": 4.19, "O115–H116": 1.68, "Si81–O85": 2.59}, "stiff_vibrations_per_cm": [1628, 3232, 3574, 3688, 3818], "bonded_neighbours_Å": {"Si81": "F111 1.59, O57 1.61, O78 1.62, O112 1.63", "O85": "H116 0.99, Si61 1.59", "O112": "H114 0.97, Si81 1.63", "H113": "O115 0.96", "O115": "H113 0.96, H117 0.97", "H116": "O85 0.99"}, "bader_charges_e": {"Si81": 3.25, "O85": -1.5, "O112": -1.49, "H113": 0.65, "O115": -1.28, "H116": 0.69}, "gap_eV": {"r²SCAN+rVV10": 6.39, "HSE06-D3(BJ)": 7.45}, "dipole_e_Å": 0.12}, {"state": "the surface after the step", "is": "a minimum", "lengths_Å": {"Si81–O112": 1.62, "O85–H116": 0.96, "Si81–O85": 3.25}, "stiff_vibrations_per_cm": [3494, 3781], "bonded_neighbours_Å": {"Si81": "F111 1.59, O57 1.61, O78 1.61, O112 1.62", "O85": "H116 0.96, Si61 1.60", "O112": "H114 0.98, Si81 1.62", "H116": "O85 0.96"}, "bader_charges_e": {"Si81": 3.25, "O85": -1.49, "O112": -1.5, "H116": 0.69}, "gap_eV": {"r²SCAN+rVV10": 6.55, "HSE06-D3(BJ)": 7.64}, "band_edges_from_the_vacuum_eV": {"r²SCAN+rVV10": {"highest_filled": -8.06, "lowest_empty": -1.51}, "HSE06-D3(BJ)": {"highest_filled": -9.01, "lowest_empty": -1.36}}, "dipole_e_Å": -0.02}, {"state": "the leaving gas", "is": "a molecule of H₂O", "lengths_Å": {"O115–H113": 0.96}, "stiff_vibrations_per_cm": [1629, 3780, 3883], "bonded_neighbours_Å": {"H113": "O115 0.96", "O115": "H117 0.96, H113 0.96"}, "bader_charges_e": {"H113": 0.62, "O115": -1.23}, "homo_lumo_gap_eV": {"r²SCAN+rVV10": 7.2, "HSE06-D3(BJ)": 7.96}}]}, "structures": {"about": "Positions in Å of the reacting groups and the atoms that hold them, with the vacuum along +z. The minima and saddles are r²SCAN+rVV10's. The slab is periodic in its plane, so two bonded atoms may be printed a cell apart.", "the path's start": "O57 5.29 11.23 11.63; Si61 7.41 14.09 11.86; O78 3.72 13.17 12.42; Si81 5.09 12.38 12.74; O85 6.34 13.38 12.84; F111 4.91 11.71 14.16; O112 3.02 15.67 15.82; H113 3.44 16.52 15.53; H114 2.97 15.72 16.77; O115 4.29 18.01 15.25; H116 5.16 17.95 14.82; H117 3.85 18.79 14.87", "the saddle": "O57 5.28 11.11 11.76; Si61 7.29 14.13 11.89; O78 3.82 13.05 12.34; Si81 5.09 12.14 13.03; O85 6.10 13.61 12.90; F111 6.31 11.49 13.96; O112 4.05 11.93 14.37; H113 4.13 14.13 14.71; H114 4.48 11.39 15.04; O115 4.66 14.88 14.37; H116 5.44 14.37 13.58; H117 4.02 15.44 13.88", "the path's end": "O57 5.37 11.11 11.81; Si61 7.41 14.18 11.81; O78 3.64 12.90 12.55; Si81 4.60 11.71 13.09; O85 6.31 13.64 12.83; F111 5.43 12.07 14.40; O112 3.61 10.58 13.73; H113 4.59 14.37 15.23; H114 3.99 9.70 13.91; O115 4.92 15.04 14.62; H116 5.87 14.23 13.50; H117 4.13 15.39 14.18"}, "run_times": ["search for the lowest product with the learned potential PET-MAD and D3(BJ), 2 runs (114 to 117 atoms): 605 to 783 s each on 16 vCPUs (AMD EPYC, Intel Xeon).", "search for the step's paths with the learned potential PET-MAD and D3(BJ) (117 atoms): 6,941 s on 16 vCPUs (AMD EPYC).", "starts for a second search with the learned potential PET-MAD and D3(BJ) (117 atoms): 445 s on 8 vCPUs (AMD EPYC).", "searches for saddles and their ends with a learned potential, and not DFT (117 atoms): 119 s on one shared H100.", "single points on a second search's paths with the learned potential PET-MAD and D3(BJ) (117 atoms): 322 s on 4 vCPUs (AMD EPYC).", "first guesses at the step's saddles with the learned potential PET-MAD and D3(BJ) (114 atoms): 490 s on 16 vCPUs (AMD EPYC).", "relaxations with a learned potential, and not DFT (114 atoms): 43 s on one shared H100.", "checks of the proposed structures with the learned potential PET-MAD and D3(BJ) (114 atoms): 62 s on 8 vCPUs (Intel Xeon).", "search for adsorbed complexes with the learned potential PET-MAD and D3(BJ), 2 runs (117 atoms): 1,158 to 1,185 s each on 16 vCPUs (AMD EPYC).", "single points of a molecule or a capped cluster in HSE06-D3(BJ), ωB97M-V, r²SCAN+rVV10, in a triple-zeta basis, in PySCF, 7 runs (3 to 17 atoms): 12 to 128 s each on 8 vCPUs (AMD EPYC, Intel Xeon).", "CCSD(T) of a molecule or a capped cluster in a triple-zeta basis, with MP2 in a quadruple-zeta one, in PySCF, 3 runs (3 to 11 atoms): 6 to 143 s each on 8 vCPUs (AMD EPYC).", "CCSD(T) of a molecule or a capped cluster in a triple-zeta basis, with MP2 in a quadruple-zeta one, in PySCF, 4 runs (14 to 17 atoms): 181 to 537 s each on 16 vCPUs (AMD EPYC, Intel Xeon)."]}